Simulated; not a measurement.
{"formula": "HfB2", "space_group": "P6/mmm", "property": "the elastic constants, and the bulk, shear and Young's moduli", "method": {"name": "small strains, starting from the crystal as relaxed in r²SCAN+D3", "program": "our DFT code", "run_in": "r²SCAN+D3", "as_run": ["Our DFT code strained the relaxed crystal, in r²SCAN+D3."], "in_general": "The cell is strained slightly along each independent direction, its atoms are relaxed, and the elastic constants are read from the stresses, in the ground state's own method and magnetic order. The moduli are Hill's means for a dense polycrystal at 0 K. They say how a perfect crystal gives at first, and nothing of when it yields or breaks. Our DFT code, VASP or ABINIT gives the forces and stresses, and our own scripts fit the constants to them. Outside our DFT code they also relax the atoms, and they correct VASP's stress for its cutoff."}, "notes": ["Our DFT code strained the relaxed crystal, in r²SCAN+D3."], "values": {"bulk_modulus_in_GPa": 262, "shear_modulus_in_GPa": 260, "Young's_modulus_in_GPa": 586}, "structure": {"cell": {"a": 3.126, "c": 3.464}, "sites": [["Hf", "1a", 0, 0, 0], ["B", "2d", "1/3", "2/3", 0.5]], "relaxed_in": "r²SCAN+D3", "starting_structure": "a measured one from the Crystallography Open Database"}, "notes_on_the_results": {"notes": ["Elastic constants in GPa (atoms relaxed under strains of about 2%, x along a and y in the plane of a and b): C₁₁ = 635, C₁₂ = 63.7, C₁₃ = 126, C₃₃ = 470, C₄₄ = 279.", "A polycrystal, by Hill's mean: bulk modulus 262 GPa, shear modulus 260 GPa, Young's modulus 586 GPa, Poisson's ratio 0.13."]}, "run_times": {"this_calculation": ["Our DFT code, r²SCAN+D3 relaxation in a fixed cell for the elastic constants, 4 runs (3 atoms, 12,096 k-points): from 4 s (1 step) to 33 s (3 steps) on 16 vCPUs (AMD EPYC), summing to 74 s."]}}